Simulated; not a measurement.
{"formula": "Rb3Cr(OH)6", "space_group": "R-3c", "property": "surface energy and band edges", "of": {"face": "(1 1 -2 0)", "termination": "2 Rb, with 2 O at 0.45 Å beneath it as cut"}, "method": {"name": "r²SCAN+U (U = 1 eV on Cr) on a slab, with HSE06 for the band edges that are marked so", "program": "dft", "known_error": "Magnets with a gap are untested, and on ten faces of other crystals ionisation energies were on average 0.8 eV too low in r²SCAN and 0.4 eV off in HSE06, and up to 1.7 and 1.1 too low. No slab in those tests had a U."}, "notes": ["The slab was started in the crystal's magnetic order, and no other was tried at the face.", "The band edges are the crystal's own, and leave out the face's states in the gap.", "The moments are sizes, for each element's outermost atoms, however deep those lie. Each is within a sphere whose radius is about 0.4 of its atom's shortest bond, so a change in that bond at the face changes the value by that alone.", "With a U, the d or f electrons at a face may have several states, and no other was sought.", "The slab is bare and stoichiometric. A learned potential (PET-OMat) chose its cut and starting positions, from which r²SCAN+U relaxed it, with its middle held. A reconstruction may have been missed.", "The remaining notes are on the crystal's structure and ground state.", "In our tests on oxides, the gap in r²SCAN with a U missed measured ones by 0.5 eV on average, and was about as often too wide as too narrow.", "r²SCAN+U can choose the wrong magnetic order, or give one to a crystal that really has none."], "caution": "The crystal's structure or ground state is in some doubt; see the notes after the results.", "values": {"surface_energy_J_per_m2": 0.32, "ionisation_energy_eV": 3.55, "electron_affinity_eV": 0.41, "ionisation_energy_hse06_eV": 4.55, "electron_affinity_hse06_eV": 0.13, "filled_surface_states_above_valence_top_eV": 0.16, "tensile_surface_stress_averaged_over_directions_N_per_m": 0.4, "outer_atoms_move_out_from_slab_middle_A": {"Rb": -0.24}, "moment_within_spheres_of_topmost_atoms_μB": {"Cr": 2.48}, "their_moment_within_spheres_in_the_crystal_μB": {"Cr": 2.49}}, "structure": {"cell": {"a": 11.123, "c": 11.375}, "sites": [["Rb", "18e", 0.3731, 0, 0.25], ["Cr", "6b", 0, 0, 0], ["O", "36f", 0.0087, 0.1506, 0.3948], ["H", "36f", 0.0552, 0.1447, 0.3255]], "relaxed_in": "r²SCAN+U (U = 1 eV on Cr)", "starting_structure": "a calculated one from the Materials Project", "slab": {"atoms": 96, "thickness_A": 16.7, "surface_cell": {"a": 7.46, "b": 9.94, "gamma": 99.7}}}, "ground_state": {"method": "r²SCAN+U", "program": "dft", "energy_above_hull_meV_per_atom": 0, "magnetic_order": "antiferromagnetic"}, "notes_on_the_results": {"notes": ["The cut breaks 16.4 Rb–O (2.85 to 3.01 Å) bonds per nm², besides 5.5 Rb–O (3.14 Å) contacts, for the two new faces together.", "The remaining notes are on the crystal's structure and ground state.", "Learned potentials relaxed some other structures of this formula and put them higher, and DFT didn't calculate them, so one may still be lower."]}, "run_times": {"this_property": ["The learned potential PET-OMat, first guess at the structure, which DFT may not use (32 atoms): 9 s on 4 vCPUs (AMD EPYC).", "The learned potential PET-OMat, screening and relaxations of candidate slabs, 5 runs: from 11 s (at most 96 atoms) to 14 min (at most 200 atoms, 7 faces) on 16 vCPUs (AMD EPYC), summing to 32 min.", "r²SCAN+U relaxation in a fixed cell, 6 runs (spin-polarised, cell with vacuum): from 49 s (64 atoms, 6 k-points, 5 steps) to 5.8 min (192 atoms, 4 k-points, 7 steps) on 16 vCPUs (AMD EPYC), summing to 17 min.", "r²SCAN+U single point, 12 runs (spin-polarised): from 12 s (32 atoms, 30 k-points) to 2.7 min (192 atoms, 4 k-points, cell with vacuum) on 16 vCPUs (AMD EPYC), summing to 12 min.", "r²SCAN+U single point with band energies, 4 runs (spin-polarised): from 9 s (32 atoms, 3×3×3 k-mesh, bands at 1 k-point) to 8.9 min (192 atoms, 4 k-points, bands at 14 k-points, cell with vacuum) on 16 vCPUs (AMD EPYC), summing to 15 min.", "HSE06 single point with band energies (32 atoms, 3×3×3 k-mesh, bands at 1 k-point, spin-polarised): 43 s on 16 vCPUs (AMD EPYC).", "HSE06 single point, 3 runs (spin-polarised, cell with vacuum): from 2.0 min (64 atoms, 4 k-points) to 5.0 min (128 atoms, 2 k-points) on 16 vCPUs (AMD EPYC), summing to 11 min.", "Together these used 24 vCPU-hours.", "These runs were for 3 cuts of its faces together."]}}